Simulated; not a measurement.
{"formula": "ScIrSb", "space_group": "Pnma", "property": "orbital make-up of the electronic states", "method": {"name": "r²SCAN, with Löwdin's projections of the states", "program": "our DFT code", "known_error": "In our tests on 61 crystals, our DFT code and VASP agreed within 0.05 eV on a centre and 1 point on a share nine times in ten, but another choice of orbitals often changes a share by 10 to 60% of itself, and typically moves a centre by 0.1 eV, or by 0.3 for an early metal's d and 0.7 for a metal's p."}, "notes": ["Our DFT code projects the states on free atoms' orbitals, made orthogonal by Löwdin's method, and our own script averages over energy, so counts and shares are approximate.", "A shell's centre is the mean energy of the middle 80% of its filled states, over all its element's atoms, and its marks are the means around their 10% and 90% points. Its count includes its share of the bonds, so a formally empty shell has one too.", "Energies are from the Fermi level, and states are counted down to −12 eV, or −17 for Sc 3d, Sb 5s and Sb 5p. A shell may have gaps between its marks, so its centre is a mean and needn't be a level. Weight in a distant band can pull a mark far out, and the centre too.", "Densities of states are of both spins, and are converged to about 5%, except beside narrow peaks and in dips. Those at the Fermi level are averaged over about 0.1 eV, so beside a steep edge they take in its tail.", "The rest of the states lies in shells that aren't named, such as most elements' outer s, or in no orbital, as between the atoms. Most metals' empty p shells aren't projected on, so their neighbours' counts and shares take in part of that weight.", "The d shell of Sc is wide enough to take in part of the neighbours' states, so its weight in the filled states and at the Fermi level can be too high.", "These states are calculated without spin–orbit coupling, which would split Ir 5d and Sb 5p."], "values": {"filled_shells": {"Sc 3d": {"electrons_per_atom": 1.9, "centre_eV": -2.19, "lower_mark_eV": -6.2, "upper_mark_eV": -0.3}, "Ir 5d": {"electrons_per_atom": 8.3, "centre_eV": -2.92, "lower_mark_eV": -5.1, "upper_mark_eV": -1.2}, "Sb 5s": {"electrons_per_atom": 1.5, "centre_eV": -10.67, "lower_mark_eV": -11.8, "upper_mark_eV": -6.2}, "Sb 5p": {"electrons_per_atom": 3.6, "centre_eV": -4.33, "lower_mark_eV": -6.4, "upper_mark_eV": -0.9}}, "states_at_the_fermi_level_per_eV_per_atom": 0.42, "mean_states_per_eV_per_atom_in_ranges_from_the_fermi_level": {"−1.5 to 0 eV": 0.61, "−0.3 to 0 eV": 0.48, "0 to 0.3 eV": 0.38, "0 to 1.5 eV": 0.52}, "shares_at_the_fermi_level_percent": {"Sc 3d": 42, "Ir 5d": 25, "Sb 5p": 19, "Sb 5s": 2, "the rest": 11}, "states_at_the_fermi_level_per_eV_per_atom_of_its_element": {"Sc 3d": 0.53, "Ir 5d": 0.32, "Sb 5s": 0.021, "Sb 5p": 0.24}}, "structure": {"cell": {"a": 6.832, "b": 4.365, "c": 7.805}, "sites": [["Sc", "4c", 0.0066, 0.25, 0.1891], ["Ir", "4c", 0.2843, 0.25, 0.915], ["Sb", "4c", 0.18, 0.25, 0.5942]], "relaxed_in": "r²SCAN", "starting_structure": "a calculated one from the Alexandria database"}, "ground_state": {"method": "r²SCAN", "program": "our DFT code", "energy_above_hull_meV_per_atom": 87, "magnetic_order": "none"}, "notes_on_the_results": {"notes": ["Within 1.5 eV of the Fermi level the density of states, per eV and atom and averaged over about 0.1 eV, is highest (1.17) at +1.30 eV. Within 1.5 eV of the Fermi level it is lowest (0.15) at +0.90 eV.", "The remaining notes are on the crystal's structure and ground state.", "The crystal lies 87 meV per atom above another structure of this formula, one from OQMD in space group F-43m."]}, "run_times": {"this_property": ["Our DFT code, r²SCAN single point with density of states (12 atoms, 200 k-points, 1,350-point k-mesh for the density of states): 20 s on 16 vCPUs (AMD EPYC)."]}}